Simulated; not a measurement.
{"formula": "Sr3As2", "space_group": "Pnma", "property": "dielectric response", "method": {"name": "r²SCAN perturbation theory for the field, and r²SCAN+rVV10 finite displacements for the vibrations, at 0 K", "program": "dft", "known_error": "In our tests against measurements, in r²SCAN, electronic permittivities of main-group and closed-shell compounds were typically 4% too high (65 crystals), and static ones under 20 were 4% off (85, mostly measured at room temperature)."}, "notes": ["In our tests on crystals that have gaps under 1.5 eV and no Pb or Bi, the electronic permittivity was up to 40% off.", "The indices and the reflectance, at normal incidence, hold well below the gap and above the vibrations, and the polarisability is by Clausius and Mossotti's relation. A single permittivity is a mean over directions, and the single index and the reflectance follow from the mean electronic permittivity. The principal indices are listed lowest first, and the birefringence is their spread.", "Tensors have x along a and y in the plane of a and b, and a Born tensor is that of the atom at its site's listed position, with a row for each direction of the field. An element's sites are numbered in the structure's order.", "The listed frequencies are harmonic, at Γ and transverse, with each degenerate set given once. Stability away from Γ wasn't calculated.", "The remaining notes are on the crystal's structure and ground state.", "The gap in r²SCAN+rVV10 is typically 20 to 30% too narrow, by our tests."], "caution": "Some of these results are doubtful; see the notes after them.", "structure": {"cell": {"a": 8.126, "b": 4.536, "c": 17.212}, "sites": [["Sr", "4c", 0.0178, 0.25, 0.106], ["Sr", "4c", 0.1425, 0.25, 0.7172], ["Sr", "4c", 0.369, 0.25, 0.9363], ["As", "4c", 0.1537, 0.25, 0.3007], ["As", "4c", 0.2681, 0.25, 0.5448]], "relaxed_in": "r²SCAN+rVV10", "starting_structure": "a guess, made by putting other elements into another crystal's structure, and relaxing or resizing it with learned potentials"}, "values": {"static_permittivity": 16.5, "electronic_permittivity": 7.61, "ionic_permittivity": 8.92, "refractive_index": 2.76, "principal_refractive_indices": [2.733, 2.765, 2.776], "birefringence": 0.043, "reflectance_below_the_gap": 0.219, "electronic_polarisability_Å3_per_formula_unit": 26.0, "static_permittivity_tensor": [[16.2, 0, 0], [0, 14.9, 0], [0, 0, 18.5]], "electronic_permittivity_tensor": [[7.47, 0, 0], [0, 7.65, 0], [0, 0, 7.7]], "born_charges_e": [{"site": "Sr1", "mean": 2.04, "tensor": [[2.24, 0, 0.18], [0, 1.59, 0], [0.17, 0, 2.29]]}, {"site": "Sr2", "mean": 2.12, "tensor": [[2.06, 0, 0.05], [0, 2.47, 0], [0.35, 0, 1.83]]}, {"site": "Sr3", "mean": 2.25, "tensor": [[1.94, 0, -0.21], [0, 2.5, 0], [-0.31, 0, 2.29]]}, {"site": "As1", "mean": -3.31, "tensor": [[-3.0, 0, 0.02], [0, -3.7, 0], [-0.09, 0, -3.21]]}, {"site": "As2", "mean": -3.1, "tensor": [[-3.24, 0, 0.12], [0, -2.85, 0], [-0.14, 0, -3.21]]}], "infrared_active_frequencies_cm-1": [43, 65, 67, 73, 79, 91, 93, 104, 105, 119, 120, 128, 131, 134, 137, 140, 146, 157, 160, 162, 173, 192], "permittivity_that_each_adds": [0.54, 0.28, 0.06, 0.55, 0.05, 0.19, 0.1, 0.0, 0.68, 0.49, 0.68, 1.51, 1.62, 0.23, 0.15, 0.54, 0.11, 0.19, 0.11, 0.74, 0.08, 0.03], "other_optical_frequencies_cm-1": [42, 46, 48, 69, 69, 75, 75, 77, 83, 84, 88, 97, 99, 105, 105, 106, 111, 114, 116, 120, 121, 123, 130, 132, 134, 145, 147, 151, 156, 161, 162, 162, 162, 172, 179], "highest_polar_longitudinal_frequency_cm-1": 202}, "ground_state": {"method": "r²SCAN+rVV10", "program": "dft", "energy_above_hull_meV_per_atom": 0, "magnetic_order": "none"}, "notes_on_the_results": {"notes": ["The least direct gap is only 1.20 eV in r²SCAN+rVV10, whose gaps are usually too narrow, so the electronic permittivity and the figures that grow with it may be too large. In our tests r²SCAN's ε∞ was 7% above measurement in GaAs, but 29% in Cu₂O, whose band edge has d states.", "Of the 8.92 that the ions add to the mean permittivity, 1.62 comes from the vibration at 131 cm⁻¹ (kinetic energy 56% As and 44% Sr), 1.51 from that at 128 cm⁻¹ (57% As and 43% Sr) and 0.74 from that at 162 cm⁻¹ (61% As and 39% Sr). The lowest vibration that adds 0.1 or more is at 43 cm⁻¹ (70% Sr and 30% As), and adds 0.54. The polar vibrations' mean frequency, weighted by what each adds and taken over inverse squares, is 98 cm⁻¹.", "The lowest optical vibration's kinetic energy is 69% Sr and 31% As, and the highest one's 62% As and 38% Sr.", "The structure's symmetry forbids piezoelectricity."]}, "run_times": {"this_property": ["r²SCAN+rVV10 finite-difference Γ-point phonons with their ground state (20 atoms, 48 k-points): 6.4 min on 16 vCPUs (Intel Xeon).", "r²SCAN DFPT permittivity and Born charges with their ground state (20 atoms, 48 k-points, 135-point k-mesh for the density and further k-points of its own for the field's response): 2.5 min on 16 vCPUs (AMD EPYC).", "Together these used 2.4 vCPU-hours."]}}